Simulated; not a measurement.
{"material": "amorphous SiO₂/largely crystalline HfO₂ with an oxide layer of 75% Th and 25% Mg", "family": "dipole layers between amorphous silica and largely crystalline hafnia", "design": {"dopant": "Th", "codopant": "Mg", "share": 25}, "added_cations_1e14_per_cm2": {"Mg": 1.81, "Th": 5.44}, "method": "Learned potentials made this structure. NEP89 quenched the two films, and PET-MAD relaxed them, and then, with every mass set to 25 u, melted the middle of the stack at 5000 K, held it at 3200 K for 4.5 ps, cooled it to 1400 K in 9 ps and then to 100 K, and relaxed it. r²SCAN at 500 eV (PAW, Γ point, dipole correction) then relaxed it for up to 12 steps, towards 0.12 eV/Å. Atoms tagged 0 stayed where the potentials put them, and those tagged 2 moved as one body. The undoped stacks' and crystalline oxides' values were calculated beforehand in the DFT code, with the same PAW files. A threshold shift is the vacuum step of a blank, which is the same stack with a layer of HfO₂, less this stack's.", "check_against_measurements": "This method missed its check: for six elements, differences between mean shifts were 0.32 V off, where 0.25 was allowed and predicting no change gives 0.44. That supports a large change's direction, and not its size. The other quantities are unchecked. No measured shift was compared for Th.", "limits": "There is no silicon channel, gate metal or fixed charge, and the layer was put at the interface by hand. The potentials have no explicit long-range electrostatics. PET-MAD's energies favour large dipoles more than r²SCAN's do, so it probably exaggerates differences between layers. The slab's free faces can set its gap. The melt's height is fixed by an assumed volume for each oxide, which the added thickness mostly repeats.", "note": "This is one small glass. Its step scatters from glass to glass by 0.6 to 1.2 V, depending on the layer, so only the mean of many is a prediction. A state's shares are as the DFT code divides it among the atoms, and another division would give other shares.", "zero_of_the_shifts": "The blank only adds HfO₂ to HfO₂, which should shift nothing, yet its vacuum step lies 0.26 ± 0.05 V from that of the stack with no layer, for an unknown cause. So the zero of these shifts is unsure by about that much, and those from the blank were mostly more negative than the measured ones.", "threshold_shift_of_all_cells_V": {"mean": -0.426, "standard_error": 0.066, "cells": 126, "mean_from_the_stack_with_no_layer": -0.151}, "r2SCAN": {"vacuum_step_hafnia_less_silica_eV": -1.326, "slab_gap_eV": 3.885, "highest_filled_state_shares": {"Si": 0.0, "O": 0.94, "Hf": 0.06, "Th": 0.0, "Mg": 0.0}, "lowest_empty_state_shares": {"Si": 0.0, "O": 0.49, "Hf": 0.5, "Th": 0.01, "Mg": 0.0}, "threshold_shift_V": 0.166, "largest_force_left_eV_per_angstrom": 1.082, "dopants": {"Mg": {"effective_coordination_number": 4.37, "oxygen_bond_angstrom": 2.018, "share_of_its_oxygens_on_Si": 0.3, "share_of_its_oxygens_on_Hf": 1.0}, "Th": {"effective_coordination_number": 5.76, "oxygen_bond_angstrom": 2.333, "share_of_its_oxygens_on_Si": 0.41, "share_of_its_oxygens_on_Hf": 0.72}}, "Si_O_Si_bridges": 39, "oxygens_on_one_Si": 18, "O_O_bonds": 0}, "structure_from_the_learned_potentials": {"cell_angstrom": [10.5, 10.5, 30.0], "elements": "Si Si O O Si O Si O Si Si O O O O O O Si O O Si O O Si O O O O O Si O O O O Si O O Si Si O O Si O Si Si O O Si Si O O O O O O Si O O O O O O O Si O O Si O Si Si O O Si O O O O O O Hf O Hf O O O Hf O O O O O O O Hf O O Hf O O O Hf O Hf Hf Hf Hf O Hf O Hf Hf O Hf O O O O O Hf O O Hf Hf O O Hf Hf O O O O O O O O O Hf Hf O O O Hf O Hf Hf Th O O O O O O Mg O Th Th O O Mg Th O Th O O O Th O", "tags": "0101000011100001110111100100111111100110000111000101011000111001111011102221111221112111112212221111212212212112212121122121211112111222112111121111111111111111111111", "positions_angstrom": [[4.026, 0.804, 6.347], [8.904, 4.585, 10.707], [7.85, 9.579, 5.501], [6.14, 7.617, 10.015], [6.425, 9.243, 6.258], [7.815, 1.216, 8.714], [9.622, 6.257, 6.176], [5.628, 2.714, 8.994], [4.981, 8.193, 10.981], [2.739, 2.603, 10.689], [8.123, 5.903, 10.129], [0.784, 2.546, 5.656], [5.471, 4.987, 5.707], [0.204, 5.222, 5.475], [9.85, 6.064, 7.794], [4.89, 9.786, 10.743], [6.992, 2.175, 9.744], [1.874, 10.076, 9.887], [6.724, 6.075, 7.768], [6.714, 6.228, 9.403], [10.26, 4.438, 9.84], [3.536, 3.959, 10.347], [2.11, 6.724, 10.74], [9.876, 7.841, 5.829], [8.093, 5.905, 5.666], [5.252, 0.54, 13.16], [2.8, 4.302, 5.595], [1.184, 4.244, 7.668], [5.732, 5.506, 14.46], [6.468, 1.341, 11.009], [1.617, 6.219, 9.307], [2.219, 2.072, 9.27], [8.484, 9.509, 17.822], [4.728, 4.045, 9.27], [5.67, 5.137, 9.94], [3.598, 0.368, 7.88], [8.024, 10.09, 8.624], [1.256, 9.556, 11.288], [3.596, 7.396, 10.655], [4.524, 2.376, 6.191], [1.084, 0.961, 5.959], [5.212, 10.276, 5.874], [9.383, 9.387, 6.07], [8.834, 9.262, 11.63], [7.185, 5.452, 13.831], [7.842, 9.916, 12.716], [1.238, 4.073, 6.056], [2.177, 0.593, 8.669], [4.113, 4.438, 7.848], [5.35, 4.206, 15.43], [6.049, 7.687, 5.86], [2.062, 5.79, 12.053], [2.629, 0.649, 5.478], [8.283, 9.447, 10.091], [8.654, 9.251, 19.47], [6.734, 9.429, 7.86], [9.28, 9.691, 7.676], [1.032, 0.646, 7.547], [7.965, 3.316, 10.332], [2.647, 1.554, 14.112], [10.278, 10.078, 11.624], [10.432, 10.447, 5.377], [4.257, 4.004, 6.29], [9.427, 4.682, 12.245], [4.469, 5.494, 13.458], [2.396, 10.482, 14.068], [2.275, 9.785, 12.574], [0.467, 5.274, 8.688], [5.112, 0.677, 11.562], [9.041, 7.758, 12.218], [1.152, 7.957, 11.197], [6.55, 6.152, 6.173], [5.43, 9.866, 23.811], [7.896, 8.447, 22.468], [2.881, 9.99, 23.924], [9.611, 4.213, 15.104], [3.547, 8.598, 17.817], [0.321, 1.302, 22.032], [0.466, 0.739, 18.685], [10.404, 10.018, 23.967], [9.732, 1.443, 23.614], [9.353, 8.586, 15.338], [0.215, 8.263, 21.953], [7.37, 3.009, 17.29], [9.499, 4.781, 23.481], [2.477, 0.999, 18.004], [4.897, 3.3, 19.394], [9.86, 1.175, 17.014], [4.735, 1.819, 16.63], [0.209, 4.721, 21.765], [2.992, 6.647, 23.852], [7.92, 4.595, 22.297], [4.812, 6.798, 17.173], [0.496, 3.106, 23.76], [8.365, 6.473, 23.942], [6.652, 10.051, 22.241], [7.728, 0.457, 15.33], [3.235, 6.746, 15.828], [5.152, 5.115, 21.707], [5.419, 3.678, 17.427], [5.46, 1.391, 22.005], [1.84, 5.374, 16.356], [4.135, 8.329, 23.362], [1.825, 3.102, 22.235], [9.782, 0.215, 15.227], [2.648, 8.356, 21.948], [1.537, 10.053, 22.318], [6.67, 6.984, 20.522], [4.187, 1.143, 23.615], [3.81, 10.387, 16.812], [1.65, 6.236, 20.103], [9.557, 8.122, 23.519], [0.305, 6.533, 23.823], [1.971, 10.041, 20.166], [2.726, 4.894, 22.007], [10.099, 1.576, 13.919], [5.713, 1.833, 24.623], [3.794, 4.968, 20.049], [8.8, 6.202, 16.724], [8.583, 3.053, 24.323], [6.861, 6.421, 22.424], [0.27, 4.424, 19.618], [7.971, 0.963, 22.893], [2.396, 3.389, 20.174], [4.255, 5.03, 23.516], [5.466, 8.461, 19.64], [1.052, 6.899, 17.625], [2.372, 3.908, 15.162], [5.062, 8.892, 21.6], [3.411, 3.107, 23.685], [7.206, 9.669, 20.143], [4.042, 6.961, 19.522], [1.164, 10.024, 14.996], [5.484, 6.859, 23.798], [2.665, 1.238, 22.093], [1.618, 6.557, 22.254], [9.058, 4.235, 16.991], [0.534, 4.261, 17.551], [5.943, 4.386, 24.302], [0.078, 2.49, 19.558], [9.805, 7.922, 17.18], [6.317, 7.88, 18.004], [1.992, 8.072, 19.048], [6.772, 2.9, 23.383], [0.718, 3.358, 13.57], [3.824, 1.587, 11.301], [3.612, 9.644, 14.846], [5.663, 9.825, 16.357], [6.182, 5.422, 17.881], [0.703, 9.268, 17.971], [5.041, 10.488, 18.823], [3.942, 2.777, 14.891], [5.729, 6.936, 15.331], [3.692, 1.362, 19.919], [6.292, 9.415, 14.182], [3.609, 5.002, 17.776], [1.518, 2.776, 11.672], [7.634, 6.344, 18.906], [9.198, 6.353, 13.926], [5.134, 8.049, 12.608], [7.101, 0.709, 17.368], [0.962, 6.205, 14.657], [8.954, 4.838, 19.055], [9.68, 10.35, 19.984], [3.046, 7.107, 13.622], [9.121, 7.706, 19.28]]}, "structure_after_r2SCAN": {"cell_angstrom": [10.5, 10.5, 30.0], "elements": "Si Si O O Si O Si O Si Si O O O O O O Si O O Si O O Si O O O O O Si O O O O Si O O Si Si O O Si O Si Si O O Si Si O O O O O O Si O O O O O O O Si O O Si O Si Si O O Si O O O O O O Hf O Hf O O O Hf O O O O O O O Hf O O Hf O O O Hf O Hf Hf Hf Hf O Hf O Hf Hf O Hf O O O O O Hf O O Hf Hf O O Hf Hf O O O O O O O O O Hf Hf O O O Hf O Hf Hf Th O O O O O O Mg O Th Th O O Mg Th O Th O O O Th O", "tags": "0101000011100001110111100100111111100110000111000101011000111001111011102221111221112111112212221111212212212112212121122121211112111222112111121111111111111111111111", "positions_angstrom": [[4.026, 0.804, 6.347], [8.83, 4.636, 10.644], [7.85, 9.579, 5.501], [6.08, 7.613, 9.942], [6.425, 9.243, 6.258], [7.815, 1.216, 8.714], [9.622, 6.257, 6.176], [5.628, 2.714, 8.994], [4.957, 8.138, 10.965], [2.804, 2.532, 10.785], [8.099, 5.937, 10.029], [0.784, 2.546, 5.656], [5.471, 4.987, 5.707], [0.204, 5.222, 5.475], [9.85, 6.064, 7.794], [4.817, 9.717, 10.662], [6.98, 2.153, 9.747], [1.9, 9.944, 9.77], [6.724, 6.075, 7.768], [6.661, 6.227, 9.375], [10.262, 4.464, 9.881], [3.505, 3.912, 10.332], [2.06, 6.673, 10.72], [9.876, 7.841, 5.829], [8.093, 5.905, 5.666], [5.276, 0.266, 13.101], [2.8, 4.302, 5.595], [1.184, 4.244, 7.668], [5.468, 5.57, 14.437], [6.51, 1.241, 10.986], [1.59, 6.283, 9.25], [2.123, 1.995, 9.427], [8.252, 9.863, 17.724], [4.712, 4.029, 9.273], [5.643, 5.131, 9.948], [3.598, 0.368, 7.88], [8.024, 10.09, 8.624], [1.268, 9.564, 11.191], [3.569, 7.293, 10.739], [4.524, 2.376, 6.191], [1.084, 0.961, 5.959], [5.212, 10.276, 5.874], [9.383, 9.387, 6.07], [8.805, 9.41, 11.645], [6.953, 5.474, 13.886], [8.166, 10.251, 12.898], [1.238, 4.073, 6.056], [2.177, 0.593, 8.669], [4.113, 4.438, 7.848], [5.035, 4.336, 15.46], [6.049, 7.687, 5.86], [1.859, 5.651, 11.937], [2.629, 0.649, 5.478], [8.158, 9.533, 10.144], [8.384, 9.501, 19.357], [6.734, 9.429, 7.86], [9.28, 9.691, 7.676], [1.032, 0.646, 7.547], [7.939, 3.322, 10.325], [2.676, 1.166, 14.805], [10.283, 10.079, 11.434], [10.432, 10.447, 5.377], [4.257, 4.004, 6.29], [9.236, 4.875, 12.192], [4.261, 5.506, 13.376], [2.016, 10.348, 14.025], [2.236, 10.021, 12.435], [0.467, 5.274, 8.688], [5.153, 0.553, 11.532], [8.706, 7.892, 12.196], [1.206, 7.954, 11.301], [6.55, 6.152, 6.173], [5.075, 10.049, 23.674], [7.54, 8.63, 22.332], [2.525, 10.173, 23.788], [9.452, 4.437, 15.069], [3.167, 8.771, 17.562], [-0.037, 1.509, 21.896], [-0.003, 0.943, 18.253], [10.048, 10.2, 23.83], [9.376, 1.626, 23.478], [8.685, 8.672, 15.208], [-0.151, 8.428, 21.816], [7.046, 3.149, 17.295], [9.143, 4.964, 23.345], [2.036, 1.16, 17.777], [4.473, 3.487, 19.362], [9.574, 1.446, 16.572], [4.429, 2.007, 16.735], [-0.151, 4.908, 21.639], [2.636, 6.83, 23.715], [7.564, 4.778, 22.161], [4.435, 6.991, 17.089], [0.14, 3.289, 23.624], [8.009, 6.656, 23.805], [6.296, 10.234, 22.104], [7.329, 0.678, 15.215], [2.972, 6.701, 15.704], [4.779, 5.366, 21.57], [5.142, 3.878, 17.46], [5.104, 1.574, 21.869], [1.498, 5.489, 16.265], [3.779, 8.512, 23.226], [1.469, 3.285, 22.098], [9.299, 0.6, 14.64], [2.292, 8.539, 21.812], [1.181, 10.236, 22.181], [6.396, 7.182, 20.373], [3.831, 1.326, 23.478], [3.357, 10.568, 16.494], [1.362, 6.408, 19.94], [9.202, 8.305, 23.382], [-0.051, 6.716, 23.686], [1.763, 10.146, 20.009], [2.37, 5.078, 21.871], [9.868, 2.063, 13.618], [5.357, 2.016, 24.486], [3.364, 5.19, 19.902], [8.502, 6.337, 16.644], [8.227, 3.236, 24.186], [6.505, 6.604, 22.288], [-0.108, 4.512, 19.529], [7.615, 1.146, 22.757], [1.934, 3.546, 20.043], [3.899, 5.213, 23.38], [5.192, 8.643, 19.512], [0.695, 7.103, 17.384], [2.038, 3.96, 15.092], [4.745, 9.016, 21.478], [3.056, 3.29, 23.549], [6.922, 9.907, 20.01], [3.742, 7.183, 19.336], [0.51, 10.019, 14.435], [5.128, 7.042, 23.662], [2.309, 1.421, 21.957], [1.263, 6.74, 22.117], [8.778, 4.353, 16.913], [0.235, 4.44, 17.508], [5.588, 4.569, 24.166], [-0.432, 2.614, 19.283], [9.43, 8.159, 17.035], [5.998, 8.16, 17.81], [1.673, 8.282, 18.838], [6.417, 3.083, 23.247], [0.553, 3.84, 13.313], [3.969, 1.574, 11.282], [2.943, 9.26, 14.811], [5.197, 10.033, 16.026], [5.799, 5.655, 17.875], [0.392, 9.462, 17.745], [4.704, 10.633, 18.717], [3.642, 2.903, 15.01], [5.436, 7.042, 15.244], [3.244, 1.5, 19.689], [6.35, 9.228, 14.181], [3.214, 5.174, 17.722], [1.765, 2.602, 11.973], [7.337, 6.544, 18.752], [8.896, 6.51, 13.974], [5.214, 7.999, 12.562], [6.613, 0.837, 17.227], [0.725, 6.29, 14.435], [8.607, 5.016, 18.946], [9.491, 10.519, 19.844], [2.854, 7.14, 13.541], [8.785, 7.939, 19.083]]}, "run_times": ["melt and quench of 2 cells with the learned potential PET-MAD, 64 runs (166 atoms): 3,061 to 6,061 s each on 4 vCPUs (AMD EPYC, Intel Xeon).", "r²SCAN relaxation, 127 runs (166 atoms): 162 to 914 s each on 16 vCPUs (AMD EPYC, Intel Xeon).", "HSE06 single point, 4 runs (166 atoms): 492 to 948 s each on 16 vCPUs (AMD EPYC, Intel Xeon)."]}